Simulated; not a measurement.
{"formula": "TiO(SO4)", "space_group": "Pnma", "property": "Seebeck coefficient against doping and temperature", "of": {"carriers": "holes"}, "method": {"name": "Boltzmann equation at a constant relaxation time, on r²SCAN's bands with spin–orbit coupling", "program": "The DFT code and BoltzTraP2 26.3.1", "known_error": "In our only tests with gaps over 1 eV in r²SCAN, on three oxides and TiCoSb, whose gaps reach 2.2 eV, it fell short of all 14 measured coefficients, typically by a third. Our checks add no k-points between the lines that a note describes, so a value can occasionally be off by several times what they show, above all where many bands cross near an edge, as in a supercell."}, "notes": ["Each mass is that of one parabolic band with as many holes and the same conductivity or Seebeck coefficient.", "While one sign of carrier conducts, the coefficient depends on how the relaxation time changes with energy, and not on its length. The second set of values has scattering in proportion to the density of states, which in doped crystals missed measurements by more, nearly always falling short, and sometimes had the wrong sign.", "The highest power factor is sought among the dopings of 10¹⁷ to 10²¹ per cm³ that give the coefficient the carriers' own sign, and leave the Fermi level within 0.5 eV of the gap.", "Doping only moves the Fermi level in the static crystal's bands, which is crude at 10²¹ per cm³. Phonon drag and polarons are left out, and whether the crystal can be so doped or so heated isn't calculated.", "The remaining notes are on the crystal's structure and ground state.", "A real form can lie above another if it is made at high pressure or temperature. DFT can also misrank two forms, as r²SCAN puts rutile above anatase, and hcp Co above bcc.", "The gap in r²SCAN is typically 20 to 30% too narrow, by our tests."], "caution": "Some of these results are doubtful; see the notes after them.", "values": {"net_doping_per_cm3": [1e+18, 1e+19, 1e+20, 1e+21], "seebeck_coefficient_microvolt_per_K": {"300 K": [692, 494, 295, 98], "600 K": [738, 539, 340, 138], "900 K": [760, 561, 362, 159]}, "seebeck_coefficient_with_scattering_by_density_of_states_microvolt_per_K": {"300 K": [692, 494, 297, 111], "600 K": [754, 556, 357, 158], "900 K": [775, 577, 378, 174]}, "seebeck_coefficient_by_axis_microvolt_per_K": {"a": {"300 K": [657, 458, 259, 51], "600 K": [694, 495, 296, 89], "900 K": [740, 541, 344, 158]}, "b": {"300 K": [697, 498, 300, 102], "600 K": [742, 543, 344, 141], "900 K": [762, 563, 364, 160]}, "c": {"300 K": [651, 453, 254, 48], "600 K": [690, 491, 292, 84], "900 K": [725, 526, 328, 134]}}, "conductivity_over_relaxation_time_1e18_per_ohm_m_s": {"300 K": [0.014, 0.14, 1.4, 13], "600 K": [0.013, 0.13, 1.3, 12], "900 K": [0.012, 0.12, 1.2, 11]}, "conductivity_over_relaxation_time_by_axis_1e18_per_ohm_m_s": {"a": {"300 K": [0.002, 0.02, 0.19, 1.3], "600 K": [0.0013, 0.013, 0.13, 0.94], "900 K": [0.001, 0.01, 0.098, 0.79]}, "b": {"300 K": [0.038, 0.38, 3.8, 37], "600 K": [0.036, 0.36, 3.6, 34], "900 K": [0.033, 0.33, 3.3, 31]}, "c": {"300 K": [0.003, 0.03, 0.29, 1.9], "600 K": [0.0019, 0.019, 0.18, 1.3], "900 K": [0.0014, 0.014, 0.13, 1.1]}}, "fermi_level_below_the_valence_band_top_eV": {"300 K": [-0.15, -0.09, -0.03, 0.06], "600 K": [-0.34, -0.23, -0.1, 0.04], "900 K": [-0.55, -0.37, -0.19, 0.02]}, "conductivity_mass_in_electron_masses": {"300 K": [2.0, 2.0, 2.0, 2.1], "600 K": [2.2, 2.2, 2.2, 2.3], "900 K": [2.4, 2.4, 2.4, 2.6]}, "seebeck_mass_in_electron_masses": {"300 K": [4.7, 4.6, 4.5, 3.5], "600 K": [3.3, 3.3, 3.3, 2.7], "900 K": [2.6, 2.6, 2.6, 2.2]}, "highest_power_factor_over_relaxation_time_1e10_W_per_m_K2_s": {"300 K": 17, "600 K": 25, "900 K": 29}, "doping_at_that_power_factor_per_cm3": {"300 K": 4e+20, "600 K": 6e+20, "900 K": 7e+20}, "seebeck_coefficient_at_that_power_factor_microvolt_per_K": {"300 K": 179, "600 K": 186, "900 K": 190}, "gap_of_these_bands_eV": 2.59}, "structure": {"cell": {"a": 11.115, "b": 5.254, "c": 6.585}, "sites": [["Ti", "4c", 0.0563, 0.25, 0.1564], ["S", "4c", 0.3449, 0.25, 0.9768], ["O", "4a", 0, 0, 0], ["O", "4c", 0.2146, 0.25, 0.0205], ["O", "4c", 0.4081, 0.25, 0.1741], ["O", "8d", 0.1257, 0.5189, 0.3641]], "relaxed_in": "r²SCAN", "starting_structure": "a measured one from the Crystallography Open Database"}, "ground_state": {"method": "r²SCAN", "program": "dft", "energy_above_hull_meV_per_atom": 6, "magnetic_order": "none"}, "notes_on_the_results": {"notes": ["The bands have a gap of 2.59 eV, against a gap of 2.60 eV without spin–orbit coupling.", "Within 0.3 eV of their top, the valence bands have maxima at Γ (one valley) and at the zone-boundary point k = (0.5, 0, 0.5) (one valley, shared by 2 bands). Here k is in the reciprocal axes of the conventional cell. Valleys with a barrier of under 15 meV between them count as one. Where two bands cross, the interpolation can make the crossing look like a valley.", "The sums count the calculated bands' states within 1.2 eV of the band edges, with BoltzTraP2's limit on the Fermi function's argument (fd._FD_XMAX) set to 60. For the second set, our script finds the mean squared velocity at each energy in bins of 0.005 meV, on up to eight randomly shifted k-meshes.", "BoltzTraP2 interpolated the bands from 338 k-points that symmetry leaves distinct, and misses further points near the edges by about 1 meV. The crystal's lattice planes lie up to 11.1 Å apart, so each k-point near a band edge was put on a line of 12 across the zone, at right angles to those planes. As a check, the sums were repeated with lines of half as many, and with a Fourier series that is smoother from one line to the next, each time with other random shifts. That changes the given tables of Seebeck coefficients and conductivities by 3% or less, with a coefficient's size taken as at least 86 μV/K and at most 500.", "The values without an axis are for grains of all orientations side by side. It can conduct under 5% as well along a and along c as it does at best, so the coefficient there is of little use.", "The remaining notes are on the crystal's structure and ground state.", "Its volume ends 6% larger than in the measured structure from which it began, which is beyond the usual error.", "The crystal lies 6 meV per atom above another structure of this formula, one from the Materials Project in space group C2/c."]}, "run_times": {"this_property": ["r²SCAN+SOC single point with band energies, 4 runs (28 atoms, 24 k-points): from 26 s (bands at 28 k-points) to 11 min (bands at 91 k-points) on 16 vCPUs, summing to 15 min.", "BoltzTraP2, band interpolation and Boltzmann transport, 3 runs (28 atoms, 20 bands): from 13 s (271 irreducible k-points) to 23 s (338 irreducible k-points) on 4 vCPUs (AMD EPYC), summing to 54 s.", "BoltzTraP2, band interpolation and search for valleys (28 atoms, 20 bands, 253 irreducible k-points): 2 s on 4 vCPUs (AMD EPYC).", "Together these used 4.1 vCPU-hours."]}}